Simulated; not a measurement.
{"formula": "Nb2AuB2", "space_group": "Cmmm", "property": "relaxed structure and formation energy", "method": {"name": "r²SCAN", "program": "our DFT code", "known_error": "On alloys and other crystals with few anions or none in our tests, it missed measured formation enthalpies by 0.05 eV per atom and volumes by 1.5% on average. Its competing phases and elements may have used any of our builds. Put on one zero, their energies agreed within 0.13 meV per atom in nine of ten, but about one magnetic run in fifty ended in another state."}, "notes": ["A learned potential took the relaxation's first steps, and DFT finished it. No distortion of lower symmetry was looked for, except any that an order of spins or orbitals brings, so the crystal may be unstable against one.", "The values with spin–orbit coupling rest on a further run, with no atom moved. All the others leave it out. In our tests on six compounds, our DFT code and VASP differed by 0.01 eV per atom on average in the coupling's effect on the formation energy.", "The hull is built from a list of measured and predicted phases of these elements, in the same method. Most of those were relaxed by a learned potential and then loosely by DFT, which in a few left the potential's cell as it was.", "In our tests the cohesive energies of 22 transition metals missed by 0.4 eV per atom on average, and a compound carries its elements' errors in proportion.", "The states at the Fermi level are averaged over about 0.1 eV.", "The formation energy is relative to bcc Nb, fcc Au and α-rhombohedral B.", "Our list of phases has no other structure of this formula, so none was compared."], "values": {"formation_energy_eV_per_atom": -0.591, "energy_above_hull_meV_per_atom": 89, "cohesive_energy_eV_per_atom": 6.32, "band_gap_eV": 0.0, "states_at_fermi_level_per_eV_per_atom": 0.35, "unenhanced_sommerfeld_coefficient_mJ_per_K2_per_mol_of_atoms": 0.82, "density_g_per_cm3": 10.56, "volume_Å3_per_atom": 12.72, "magnetic_order": "none", "formation_energy_with_spin_orbit_eV_per_atom": -0.603, "band_gap_with_spin_orbit_eV": 0.0, "states_at_fermi_level_with_spin_orbit_per_eV_per_atom": 0.36, "dimensions_of_bonding": 3, "is_polar": false, "nearest_neighbours_Å": {"B–B": 1.72, "Nb–B": 2.37, "Au–B": 2.79}, "neighbours": {"Nb": "6 B (2 at 2.37 and 4 at 2.41 Å), 4 Au at 2.92 Å and 6 Nb (2 at 3.03, 2 at 3.05 and 2 at 3.27 Å)", "Au": "2 B at 2.79 Å, 8 Nb at 2.92 Å and 4 Au (2 at 3.05 and 2 at 3.27 Å)", "B": "2 B at 1.72 Å (125° apart), 6 Nb (2 at 2.37 and 4 at 2.41 Å) and 1 Au at 2.79 Å"}, "lowest_mixture_of_other_formulas": [{"formula": "NbB", "space_group": "Cmcm", "share_of_atoms": 0.8, "formation_energy_eV_per_atom": -0.851, "structure_is_from": "the Materials Project"}, {"formula": "Au", "share_of_atoms": 0.2}], "energy_above_that_mixture_meV_per_atom": 89}, "structure": {"cell": {"a": 3.051, "b": 12.744, "c": 3.272}, "sites": [["Nb", "4i", 0, 0.1472, 0], ["Au", "2c", 0.5, 0, 0.5], ["B", "4j", 0, 0.2815, 0.5]], "relaxed_in": "r²SCAN", "before_relaxation": {"source": "a calculated one from the Open Quantum Materials Database", "space_group": "Cmmm", "cell": {"a": 3.078, "b": 12.749, "c": 3.289}, "sites": [["Nb", "4i", 0, 0.147, 0], ["Au", "2c", 0.5, 0, 0.5], ["B", "4j", 0, 0.2817, 0.5]]}}, "notes_on_the_results": {"notes": ["No lower state came from starting with parallel spins."]}, "run_times": {"relaxation_and_ground_state": ["The learned potential PET-MAD, first guess at the structure, which DFT may not use (5 atoms): 14 s on 4 vCPUs (Intel Xeon).", "Our DFT code, r²SCAN single point, 5 runs (5 atoms): from 6 s (560 k-points, light settings) to 16 s (1,440 k-points) on 4 vCPUs, summing to 50 s.", "Our DFT code, r²SCAN relaxation (5 atoms, 576 k-points, 7 steps): 17 s on 4 vCPUs (Intel Xeon).", "Our DFT code, r²SCAN single point with band energies (5 atoms, 720 k-points, bands at 550 k-points): 13 s on 4 vCPUs (AMD EPYC).", "Our DFT code, r²SCAN single point with density of states (5 atoms, 405 k-points, 3,240-point k-mesh for the density of states): 13 s on 4 vCPUs (AMD EPYC).", "Our DFT code, r²SCAN+SOC single point with density of states (5 atoms, 405 k-points, 3,240-point k-mesh for the density of states): 12 s on 16 vCPUs (AMD EPYC).", "Together these used 10 vCPU-minutes."]}}